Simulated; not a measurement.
{"formula": "Mn11Pd21", "space_group": "P4/mmm", "property": "surface energy and work function", "of": {"face": "(1 1 1)", "terminations": ["Mn7Pd9, with Mn4Pd12 at 2.25 Å beneath it as cut", "Mn4Pd12, with Mn7Pd9 at 2.25 Å beneath it as cut"]}, "method": {"name": "r²SCAN on a slab", "program": "dft", "known_error": "In our r²SCAN tests on four faces of Fe and Ni, work functions were 0.25 to 1.0 eV too low, and Fe's mean surface energy matched measurement; other magnets' are untested."}, "notes": ["The slab was started in the crystal's magnetic order, and no other was tried at the face.", "The surface stress is rough: in our test on one face of a metal, it went from 0.8 to 1.9 N/m with the mesh and the thickness.", "The moments are sizes, for each element's outermost atoms, however deep those lie. Each is within a sphere whose radius is about 0.4 of its atom's shortest bond, so a change in that bond at the face changes the value by that alone.", "The slab's two sides differ, so its energy and stress are their means, and any pair of numbers is in the order of the terminations.", "The slab is bare and stoichiometric. A learned potential (PET-OMat) chose its cut and starting positions, from which r²SCAN relaxed it, with its middle held. A reconstruction may have been missed, and no other thickness was tried.", "The remaining notes are on the crystal's structure and ground state.", "r²SCAN can give a metal moments that are too large, or that the real one lacks, and can choose the wrong order.", "r²SCAN's large moments on Mn made several metals' volumes over 5% too large in our tests."], "structure": {"cell": {"a": 7.974, "c": 7.47}, "sites": [["Mn", "1a", 0, 0, 0], ["Mn", "2e", 0, 0.5, 0.5], ["Mn", "4j", 0.2572, 0.2572, 0], ["Mn", "4k", 0.2473, 0.2473, 0.5], ["Pd", "1b", 0, 0, 0.5], ["Pd", "1c", 0.5, 0.5, 0], ["Pd", "1d", 0.5, 0.5, 0.5], ["Pd", "2f", 0, 0.5, 0], ["Pd", "8s", 0.249, 0, 0.247], ["Pd", "8t", 0.2469, 0.5, 0.258]], "relaxed_in": "r²SCAN", "starting_structure": "a calculated one from the Materials Project", "slab": {"atoms": 96, "thickness_A": 13.5, "surface_cell": {"a": 10.93, "b": 10.93, "gamma": 62.1}}}, "values": {"mean_surface_energy_J_per_m2": 1.52, "work_function_eV": [4.59, 4.64], "mean_tensile_surface_stress_averaged_over_directions_N_per_m": 1.4, "outer_atoms_move_out_from_slab_middle_A": [{"Mn": -0.05, "Pd": -0.01}, {"Mn": -0.02, "Pd": {"least": -0.08, "greatest": 0.04}}], "moment_within_spheres_of_topmost_atoms_μB": [{"Mn": 4.26}, {"Mn": 4.29}], "their_moment_within_spheres_in_the_crystal_μB": [{"Mn": 4.17}, {"Mn": 4.14}]}, "ground_state": {"method": "r²SCAN", "program": "dft", "energy_above_hull_meV_per_atom": 22, "magnetic_order": "ferrimagnetic"}, "notes_on_the_results": {"notes": ["The cut breaks 25.6 Mn–Pd (2.67 to 2.85 Å), 17.1 Pd–Pd (2.71 to 2.85 Å) and 2.8 Mn–Mn (2.82 to 2.90 Å) bonds per nm², for the two new faces together."]}, "run_times": {"this_property": ["The learned potential PET-OMat, first guess at the structure, which DFT may not use (32 atoms): 10 s on 4 vCPUs (Intel Xeon).", "The learned potential PET-OMat, screening and relaxations of candidate slabs, 3 runs (at most 96 atoms): from 49 s (1 face) to 1.7 min (7 faces) on 16 vCPUs, summing to 3.4 min.", "r²SCAN relaxation in a fixed cell, 3 runs (spin-polarised, cell with vacuum, 4 steps): from 1.9 min (64 atoms, 25 k-points) to 6.4 min (96 atoms, 16 k-points) on 16 vCPUs (AMD EPYC), summing to 11 min.", "r²SCAN single point, 3 runs (spin-polarised): from 2.9 min (64 atoms, 56 k-points, cell with vacuum) to 10 min (96 atoms, 25 k-points, cell with vacuum) on 16 vCPUs (AMD EPYC), summing to 16 min.", "r²SCAN single point, 2 runs (32 atoms, spin-polarised): 5.8 min (441 k-points) and 10 min (504 k-points) on 4 vCPUs (Intel Xeon Platinum 8488C).", "r²SCAN single point (64 atoms, 49 k-points, spin-polarised, cell with vacuum): 7 s on one H100 GPU.", "r²SCAN relaxation in a fixed cell (64 atoms, 25 k-points, spin-polarised, cell with vacuum, 4 steps): 3.5 min on 16 vCPUs (AMD EPYC).", "r²SCAN single point (64 atoms, 56 k-points, spin-polarised, cell with vacuum): 3.4 min on 16 vCPUs (AMD EPYC).", "Together these used 11 vCPU-hours and 7 s of an H100.", "These runs were for 4 cuts of its faces together."]}}